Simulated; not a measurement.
{"series": "on several surfaces: BF₃ binds at X–H and loses F as HF", "what_changes": "the surface", "about": "These values are gathered from the members' own records, and the series may have further members that aren't given here. A pair of members is compared in the methods that have both. The methods disagree on it if two put it in opposite orders, each by more than any stated margin, and it's otherwise too close to tell if one is within that margin. Signs are counted likewise. A percentage is null where the mean size is within the margin. Agreement between methods doesn't show that they're right.", "quantities": [{"quantity": "the barrier from the lowest earlier minimum on the surface to the saddle, in eV", "methods_and_checks": [{"for": ["hydroxylated α-Al₂O₃(0001), with 15.3 bridging OH per nm²"], "about": "Plane-wave PAW DFT on slabs in VASP 6.6.1, with no zero-point terms. A learned potential proposed the structures, r²SCAN+rVV10 converged them, and any other method is a single point on those. This sort of step missed our check against measurements. Against 4 measured apparent activation energies, of silanes with silica's OH and of water with Al–CH₃, with zero-point terms added, r²SCAN+rVV10 was off by 0.27 eV on average (31% of their mean size), and too low in 2. On the same structures the error was 0.26 eV (30%) in HSE06-D3(BJ), 0.28 eV (33%) in rev-vdW-DF2, 0.48 eV (56%) in RPBE. Of 5 differences over 0.3 eV between those cases, r²SCAN+rVV10 had the right sign in 3, and was off by 0.45 eV (55%) on average. One reference was measured in supercritical CO₂, and one is our slope through two measured rates. No barrier of a metal precursor, or on a nitride, was checked. As a rough test of energies, one molecule's ligand exchanges in r²SCAN+rVV10 released this share of a whole cycle's measured heat, which includes the film's condensation: 72% for Al₂O₃. These checks, and any counts of repeated searches, are from calculations in our DFT code, another code. On our DFT code's structures for 81 cases, VASP's barriers and energies differed from that code's by a mean 0.016 eV in r²SCAN+rVV10 (1.4% of their mean size), by 0.009 eV or less in HSE06-D3(BJ) and RPBE (under 1%), and by 0.031 eV in rev-vdW-DF2 (3%). In the 38 quickest of 64 cases that were repeated whole, r²SCAN+rVV10's values differed by a median 0.013 eV (1%). But three of those searches ended with another path or site, and had values up to fourfold, or 1.5 eV, apart. RPBE has no dispersion term, so can put a state that dispersion binds, as it does a large adsorbed molecule, far too high. The methods' agreement is therefore also counted without it."}, {"for": ["α-cristobalite SiO₂(101) with 4.9 single silanols per nm²", "β-Si₃N₄(0001) with 6.0 NH₂ and 6.0 NH per nm²"], "about": "Plane-wave PAW DFT on slabs in VASP 6.6.1, with no zero-point terms. A learned potential proposed the structures, r²SCAN+rVV10 converged them, and any other method is a single point on those. This sort of step missed our check against measurements. Against 4 measured apparent activation energies, of silanes with silica's OH and of water with Al–CH₃, with zero-point terms added, r²SCAN+rVV10 was off by 0.27 eV on average (31% of their mean size), and too low in 2. On the same structures the error was 0.26 eV (30%) in HSE06-D3(BJ), 0.28 eV (33%) in rev-vdW-DF2, 0.48 eV (56%) in RPBE. Of 5 differences over 0.3 eV between those cases, r²SCAN+rVV10 had the right sign in 3, and was off by 0.45 eV (55%) on average. One reference was measured in supercritical CO₂, and one is our slope through two measured rates. No barrier of a metal precursor, or on a nitride, was checked. As a rough test of energies, one molecule's ligand exchanges in r²SCAN+rVV10 released this share of a whole cycle's measured heat, which includes the film's condensation: 72% for Al₂O₃. These checks, and any counts of repeated searches, are from calculations in our DFT code, another code. On our DFT code's structures for 81 cases, VASP's barriers and energies differed from that code's by a mean 0.016 eV in r²SCAN+rVV10 (1.4% of their mean size), by 0.009 eV or less in HSE06-D3(BJ) and RPBE (under 1%), and by 0.031 eV in rev-vdW-DF2 (3%). In the 38 quickest of 64 cases that were repeated whole, r²SCAN+rVV10's values differed by a median 0.013 eV (1%). But three of those searches ended with another path or site, and had values up to fourfold, or 1.5 eV, apart. RPBE has no dispersion term, so can put a state that dispersion binds, as it does a large adsorbed molecule, far too high. The methods' agreement is therefore also counted without it. A value “on a cluster” is a hybrid's on the slab, corrected to the named method on a cluster that is cut from it, and so isn't independent of that hybrid's."}], "members": [{"member": "hydroxylated α-Al₂O₃(0001), with 15.3 bridging OH per nm²", "note": "Its own record lists a doubt.", "r²SCAN+rVV10": 1.26, "HSE06-D3(BJ)": 1.25, "rev-vdW-DF2": 1.23, "RPBE": 1.18}, {"member": "α-cristobalite SiO₂(101) with 4.9 single silanols per nm²", "r²SCAN+rVV10": 0.6, "CCSD(T) on a cluster": 0.74, "HSE06-D3(BJ)": 0.69, "rev-vdW-DF2": 0.57, "RPBE": 0.8, "ωB97M-V on a cluster": 0.71}, {"member": "β-Si₃N₄(0001) with 6.0 NH₂ and 6.0 NH per nm²", "note": "Its own record lists a doubt.", "r²SCAN+rVV10": 1.62, "CCSD(T) on a cluster": 1.81, "HSE06-D3(BJ)": 1.74, "rev-vdW-DF2": 1.6, "RPBE": 1.85, "ωB97M-V on a cluster": 1.73}], "agreement": {"margin": 0.03, "all methods but RPBE and CCSD(T) on a cluster and ωB97M-V on a cluster": {"on_each_member's_sign": {"agree": 3, "disagree": 0}, "on_each_pair's_order": {"agree": 3, "disagree": 0}}, "all methods": {"on_each_member's_sign": {"agree": 3, "disagree": 0}, "on_each_pair's_order": {"agree": 3, "disagree": 0}}, "HSE06-D3(BJ) against r²SCAN+rVV10": {"on_each_member's_sign": {"agree": 3, "disagree": 0}, "on_each_pair's_order": {"agree": 3, "disagree": 0}, "mean_difference": 0.0667, "mean_absolute_difference_as_percent_of_the_mean_size": 6.3, "mean_absolute_difference_in_changes_between_members_as_percent_of_their_mean_size": 12.7}, "rev-vdW-DF2 against r²SCAN+rVV10": {"on_each_member's_sign": {"agree": 3, "disagree": 0}, "on_each_pair's_order": {"agree": 3, "disagree": 0}, "mean_difference": -0.0267, "mean_absolute_difference_as_percent_of_the_mean_size": 2.3, "mean_absolute_difference_in_changes_between_members_as_percent_of_their_mean_size": 1.0}, "RPBE against r²SCAN+rVV10": {"on_each_member's_sign": {"agree": 3, "disagree": 0}, "on_each_pair's_order": {"agree": 3, "disagree": 0}, "mean_difference": 0.117, "mean_absolute_difference_as_percent_of_the_mean_size": 14.7, "mean_absolute_difference_in_changes_between_members_as_percent_of_their_mean_size": 30.4}, "CCSD(T) on a cluster against r²SCAN+rVV10": {"on_each_member's_sign": {"agree": 2, "disagree": 0}, "on_each_pair's_order": {"agree": 1, "disagree": 0}, "mean_difference": 0.165, "mean_absolute_difference_as_percent_of_the_mean_size": 14.9, "mean_absolute_difference_in_changes_between_members_as_percent_of_their_mean_size": 4.9}, "ωB97M-V on a cluster against r²SCAN+rVV10": {"on_each_member's_sign": {"agree": 2, "disagree": 0}, "on_each_pair's_order": {"agree": 1, "disagree": 0}, "mean_difference": 0.11, "mean_absolute_difference_as_percent_of_the_mean_size": 9.9, "mean_absolute_difference_in_changes_between_members_as_percent_of_their_mean_size": 0.0}}}, {"quantity": "the largest rise on the whole way from the reactants to the products, any desorption included, in eV", "methods_and_checks": [{"for": ["hydroxylated α-Al₂O₃(0001), with 15.3 bridging OH per nm²"], "about": "Plane-wave PAW DFT on slabs in VASP 6.6.1, with no zero-point terms. A learned potential proposed the structures, r²SCAN+rVV10 converged them, and any other method is a single point on those. This sort of step missed our check against measurements. Against 4 measured apparent activation energies, of silanes with silica's OH and of water with Al–CH₃, with zero-point terms added, r²SCAN+rVV10 was off by 0.27 eV on average (31% of their mean size), and too low in 2. On the same structures the error was 0.26 eV (30%) in HSE06-D3(BJ), 0.28 eV (33%) in rev-vdW-DF2, 0.48 eV (56%) in RPBE. Of 5 differences over 0.3 eV between those cases, r²SCAN+rVV10 had the right sign in 3, and was off by 0.45 eV (55%) on average. One reference was measured in supercritical CO₂, and one is our slope through two measured rates. No barrier of a metal precursor, or on a nitride, was checked. As a rough test of energies, one molecule's ligand exchanges in r²SCAN+rVV10 released this share of a whole cycle's measured heat, which includes the film's condensation: 72% for Al₂O₃. These checks, and any counts of repeated searches, are from calculations in our DFT code, another code. On our DFT code's structures for 81 cases, VASP's barriers and energies differed from that code's by a mean 0.016 eV in r²SCAN+rVV10 (1.4% of their mean size), by 0.009 eV or less in HSE06-D3(BJ) and RPBE (under 1%), and by 0.031 eV in rev-vdW-DF2 (3%). In the 38 quickest of 64 cases that were repeated whole, r²SCAN+rVV10's values differed by a median 0.013 eV (1%). But three of those searches ended with another path or site, and had values up to fourfold, or 1.5 eV, apart. RPBE has no dispersion term, so can put a state that dispersion binds, as it does a large adsorbed molecule, far too high. The methods' agreement is therefore also counted without it."}, {"for": ["α-cristobalite SiO₂(101) with 4.9 single silanols per nm²", "β-Si₃N₄(0001) with 6.0 NH₂ and 6.0 NH per nm²"], "about": "Plane-wave PAW DFT on slabs in VASP 6.6.1, with no zero-point terms. A learned potential proposed the structures, r²SCAN+rVV10 converged them, and any other method is a single point on those. This sort of step missed our check against measurements. Against 4 measured apparent activation energies, of silanes with silica's OH and of water with Al–CH₃, with zero-point terms added, r²SCAN+rVV10 was off by 0.27 eV on average (31% of their mean size), and too low in 2. On the same structures the error was 0.26 eV (30%) in HSE06-D3(BJ), 0.28 eV (33%) in rev-vdW-DF2, 0.48 eV (56%) in RPBE. Of 5 differences over 0.3 eV between those cases, r²SCAN+rVV10 had the right sign in 3, and was off by 0.45 eV (55%) on average. One reference was measured in supercritical CO₂, and one is our slope through two measured rates. No barrier of a metal precursor, or on a nitride, was checked. As a rough test of energies, one molecule's ligand exchanges in r²SCAN+rVV10 released this share of a whole cycle's measured heat, which includes the film's condensation: 72% for Al₂O₃. These checks, and any counts of repeated searches, are from calculations in our DFT code, another code. On our DFT code's structures for 81 cases, VASP's barriers and energies differed from that code's by a mean 0.016 eV in r²SCAN+rVV10 (1.4% of their mean size), by 0.009 eV or less in HSE06-D3(BJ) and RPBE (under 1%), and by 0.031 eV in rev-vdW-DF2 (3%). In the 38 quickest of 64 cases that were repeated whole, r²SCAN+rVV10's values differed by a median 0.013 eV (1%). But three of those searches ended with another path or site, and had values up to fourfold, or 1.5 eV, apart. RPBE has no dispersion term, so can put a state that dispersion binds, as it does a large adsorbed molecule, far too high. The methods' agreement is therefore also counted without it. A value “on a cluster” is a hybrid's on the slab, corrected to the named method on a cluster that is cut from it, and so isn't independent of that hybrid's."}], "members": [{"member": "hydroxylated α-Al₂O₃(0001), with 15.3 bridging OH per nm²", "note": "Its own record lists a doubt.", "r²SCAN+rVV10": 1.39, "HSE06-D3(BJ)": 1.31, "rev-vdW-DF2": 1.26, "RPBE": 1.18}, {"member": "α-cristobalite SiO₂(101) with 4.9 single silanols per nm²", "r²SCAN+rVV10": 0.68, "CCSD(T) on a cluster": 0.74, "HSE06-D3(BJ)": 0.69, "rev-vdW-DF2": 0.59, "RPBE": 0.8, "ωB97M-V on a cluster": 0.71}, {"member": "β-Si₃N₄(0001) with 6.0 NH₂ and 6.0 NH per nm²", "note": "Its own record lists a doubt.", "r²SCAN+rVV10": 1.62, "CCSD(T) on a cluster": 1.81, "HSE06-D3(BJ)": 1.74, "rev-vdW-DF2": 1.6, "RPBE": 1.85, "ωB97M-V on a cluster": 1.73}], "agreement": {"margin": 0.03, "all methods but RPBE and CCSD(T) on a cluster and ωB97M-V on a cluster": {"on_each_member's_sign": {"agree": 3, "disagree": 0}, "on_each_pair's_order": {"agree": 3, "disagree": 0}}, "all methods": {"on_each_member's_sign": {"agree": 3, "disagree": 0}, "on_each_pair's_order": {"agree": 3, "disagree": 0}}, "HSE06-D3(BJ) against r²SCAN+rVV10": {"on_each_member's_sign": {"agree": 3, "disagree": 0}, "on_each_pair's_order": {"agree": 3, "disagree": 0}, "mean_difference": 0.0167, "mean_absolute_difference_as_percent_of_the_mean_size": 5.7, "mean_absolute_difference_in_changes_between_members_as_percent_of_their_mean_size": 21.3}, "rev-vdW-DF2 against r²SCAN+rVV10": {"on_each_member's_sign": {"agree": 3, "disagree": 0}, "on_each_pair's_order": {"agree": 3, "disagree": 0}, "mean_difference": -0.08, "mean_absolute_difference_as_percent_of_the_mean_size": 6.5, "mean_absolute_difference_in_changes_between_members_as_percent_of_their_mean_size": 11.7}, "RPBE against r²SCAN+rVV10": {"on_each_member's_sign": {"agree": 3, "disagree": 0}, "on_each_pair's_order": {"agree": 3, "disagree": 0}, "mean_difference": 0.0467, "mean_absolute_difference_as_percent_of_the_mean_size": 15.2, "mean_absolute_difference_in_changes_between_members_as_percent_of_their_mean_size": 46.8}, "CCSD(T) on a cluster against r²SCAN+rVV10": {"on_each_member's_sign": {"agree": 2, "disagree": 0}, "on_each_pair's_order": {"agree": 1, "disagree": 0}, "mean_difference": 0.125, "mean_absolute_difference_as_percent_of_the_mean_size": 10.9, "mean_absolute_difference_in_changes_between_members_as_percent_of_their_mean_size": 13.8}, "ωB97M-V on a cluster against r²SCAN+rVV10": {"on_each_member's_sign": {"agree": 2, "disagree": 0}, "on_each_pair's_order": {"agree": 1, "disagree": 0}, "mean_difference": 0.07, "mean_absolute_difference_as_percent_of_the_mean_size": 6.1, "mean_absolute_difference_in_changes_between_members_as_percent_of_their_mean_size": 8.5}}}, {"quantity": "the saddle's energy from the gas, in eV", "methods_and_checks": [{"for": ["hydroxylated α-Al₂O₃(0001), with 15.3 bridging OH per nm²"], "about": "Plane-wave PAW DFT on slabs in VASP 6.6.1, with no zero-point terms. A learned potential proposed the structures, r²SCAN+rVV10 converged them, and any other method is a single point on those. This sort of step missed our check against measurements. Against 4 measured apparent activation energies, of silanes with silica's OH and of water with Al–CH₃, with zero-point terms added, r²SCAN+rVV10 was off by 0.27 eV on average (31% of their mean size), and too low in 2. On the same structures the error was 0.26 eV (30%) in HSE06-D3(BJ), 0.28 eV (33%) in rev-vdW-DF2, 0.48 eV (56%) in RPBE. Of 5 differences over 0.3 eV between those cases, r²SCAN+rVV10 had the right sign in 3, and was off by 0.45 eV (55%) on average. One reference was measured in supercritical CO₂, and one is our slope through two measured rates. No barrier of a metal precursor, or on a nitride, was checked. As a rough test of energies, one molecule's ligand exchanges in r²SCAN+rVV10 released this share of a whole cycle's measured heat, which includes the film's condensation: 72% for Al₂O₃. These checks, and any counts of repeated searches, are from calculations in our DFT code, another code. On our DFT code's structures for 81 cases, VASP's barriers and energies differed from that code's by a mean 0.016 eV in r²SCAN+rVV10 (1.4% of their mean size), by 0.009 eV or less in HSE06-D3(BJ) and RPBE (under 1%), and by 0.031 eV in rev-vdW-DF2 (3%). In the 38 quickest of 64 cases that were repeated whole, r²SCAN+rVV10's values differed by a median 0.013 eV (1%). But three of those searches ended with another path or site, and had values up to fourfold, or 1.5 eV, apart. RPBE has no dispersion term, so can put a state that dispersion binds, as it does a large adsorbed molecule, far too high. The methods' agreement is therefore also counted without it."}, {"for": ["α-cristobalite SiO₂(101) with 4.9 single silanols per nm²", "β-Si₃N₄(0001) with 6.0 NH₂ and 6.0 NH per nm²"], "about": "Plane-wave PAW DFT on slabs in VASP 6.6.1, with no zero-point terms. A learned potential proposed the structures, r²SCAN+rVV10 converged them, and any other method is a single point on those. This sort of step missed our check against measurements. Against 4 measured apparent activation energies, of silanes with silica's OH and of water with Al–CH₃, with zero-point terms added, r²SCAN+rVV10 was off by 0.27 eV on average (31% of their mean size), and too low in 2. On the same structures the error was 0.26 eV (30%) in HSE06-D3(BJ), 0.28 eV (33%) in rev-vdW-DF2, 0.48 eV (56%) in RPBE. Of 5 differences over 0.3 eV between those cases, r²SCAN+rVV10 had the right sign in 3, and was off by 0.45 eV (55%) on average. One reference was measured in supercritical CO₂, and one is our slope through two measured rates. No barrier of a metal precursor, or on a nitride, was checked. As a rough test of energies, one molecule's ligand exchanges in r²SCAN+rVV10 released this share of a whole cycle's measured heat, which includes the film's condensation: 72% for Al₂O₃. These checks, and any counts of repeated searches, are from calculations in our DFT code, another code. On our DFT code's structures for 81 cases, VASP's barriers and energies differed from that code's by a mean 0.016 eV in r²SCAN+rVV10 (1.4% of their mean size), by 0.009 eV or less in HSE06-D3(BJ) and RPBE (under 1%), and by 0.031 eV in rev-vdW-DF2 (3%). In the 38 quickest of 64 cases that were repeated whole, r²SCAN+rVV10's values differed by a median 0.013 eV (1%). But three of those searches ended with another path or site, and had values up to fourfold, or 1.5 eV, apart. RPBE has no dispersion term, so can put a state that dispersion binds, as it does a large adsorbed molecule, far too high. The methods' agreement is therefore also counted without it. A value “on a cluster” is a hybrid's on the slab, corrected to the named method on a cluster that is cut from it, and so isn't independent of that hybrid's."}], "members": [{"member": "hydroxylated α-Al₂O₃(0001), with 15.3 bridging OH per nm²", "note": "Its own record lists a doubt.", "r²SCAN+rVV10": -0.3, "HSE06-D3(BJ)": -0.24, "rev-vdW-DF2": -0.18, "RPBE": 0.59}, {"member": "α-cristobalite SiO₂(101) with 4.9 single silanols per nm²", "r²SCAN+rVV10": -0.09, "CCSD(T) on a cluster": 0.11, "HSE06-D3(BJ)": 0.05, "rev-vdW-DF2": -0.01, "RPBE": 0.71, "ωB97M-V on a cluster": 0.03}, {"member": "β-Si₃N₄(0001) with 6.0 NH₂ and 6.0 NH per nm²", "note": "Its own record lists a doubt.", "r²SCAN+rVV10": 0.15, "CCSD(T) on a cluster": 0.42, "HSE06-D3(BJ)": 0.29, "rev-vdW-DF2": 0.24, "RPBE": 1.06, "ωB97M-V on a cluster": 0.31}], "agreement": {"margin": 0.03, "all methods but RPBE and CCSD(T) on a cluster and ωB97M-V on a cluster": {"on_each_member's_sign": {"agree": 2, "disagree": 1}, "on_each_pair's_order": {"agree": 3, "disagree": 0}}, "all methods": {"on_each_member's_sign": {"agree": 1, "disagree": 2}, "on_each_pair's_order": {"agree": 3, "disagree": 0}}, "HSE06-D3(BJ) against r²SCAN+rVV10": {"on_each_member's_sign": {"agree": 2, "disagree": 1}, "on_each_pair's_order": {"agree": 3, "disagree": 0}, "mean_difference": 0.113, "mean_absolute_difference_as_percent_of_the_mean_size": 63.0, "mean_absolute_difference_in_changes_between_members_as_percent_of_their_mean_size": 17.8}, "rev-vdW-DF2 against r²SCAN+rVV10": {"on_each_member's_sign": {"agree": 2, "disagree": 0, "too_close_to_tell": 1}, "on_each_pair's_order": {"agree": 3, "disagree": 0}, "mean_difference": 0.0967, "mean_absolute_difference_as_percent_of_the_mean_size": 53.7, "mean_absolute_difference_in_changes_between_members_as_percent_of_their_mean_size": 8.9}, "RPBE against r²SCAN+rVV10": {"on_each_member's_sign": {"agree": 1, "disagree": 2}, "on_each_pair's_order": {"agree": 3, "disagree": 0}, "mean_difference": 0.867, "mean_absolute_difference_as_percent_of_the_mean_size": 481.5, "mean_absolute_difference_in_changes_between_members_as_percent_of_their_mean_size": 24.4}, "CCSD(T) on a cluster against r²SCAN+rVV10": {"on_each_member's_sign": {"agree": 1, "disagree": 1}, "on_each_pair's_order": {"agree": 1, "disagree": 0}, "mean_difference": 0.235, "mean_absolute_difference_as_percent_of_the_mean_size": 195.8, "mean_absolute_difference_in_changes_between_members_as_percent_of_their_mean_size": 29.2}, "ωB97M-V on a cluster against r²SCAN+rVV10": {"on_each_member's_sign": {"agree": 1, "disagree": 0, "too_close_to_tell": 1}, "on_each_pair's_order": {"agree": 1, "disagree": 0}, "mean_difference": 0.14, "mean_absolute_difference_as_percent_of_the_mean_size": 116.7, "mean_absolute_difference_in_changes_between_members_as_percent_of_their_mean_size": 16.7}}}, {"quantity": "the adsorption energy, in eV", "methods_and_checks": [{"for": ["hydroxylated α-Al₂O₃(0001), with 15.3 bridging OH per nm²"], "about": "Plane-wave PAW DFT on slabs in VASP 6.6.1, with no zero-point terms. A learned potential proposed the structures, r²SCAN+rVV10 converged them, and any other method is a single point on those. This sort of step missed our check against measurements. Against 4 measured apparent activation energies, of silanes with silica's OH and of water with Al–CH₃, with zero-point terms added, r²SCAN+rVV10 was off by 0.27 eV on average (31% of their mean size), and too low in 2. On the same structures the error was 0.26 eV (30%) in HSE06-D3(BJ), 0.28 eV (33%) in rev-vdW-DF2, 0.48 eV (56%) in RPBE. Of 5 differences over 0.3 eV between those cases, r²SCAN+rVV10 had the right sign in 3, and was off by 0.45 eV (55%) on average. One reference was measured in supercritical CO₂, and one is our slope through two measured rates. No barrier of a metal precursor, or on a nitride, was checked. As a rough test of energies, one molecule's ligand exchanges in r²SCAN+rVV10 released this share of a whole cycle's measured heat, which includes the film's condensation: 72% for Al₂O₃. These checks, and any counts of repeated searches, are from calculations in our DFT code, another code. On our DFT code's structures for 81 cases, VASP's barriers and energies differed from that code's by a mean 0.016 eV in r²SCAN+rVV10 (1.4% of their mean size), by 0.009 eV or less in HSE06-D3(BJ) and RPBE (under 1%), and by 0.031 eV in rev-vdW-DF2 (3%). In the 38 quickest of 64 cases that were repeated whole, r²SCAN+rVV10's values differed by a median 0.013 eV (1%). But three of those searches ended with another path or site, and had values up to fourfold, or 1.5 eV, apart. RPBE has no dispersion term, so can put a state that dispersion binds, as it does a large adsorbed molecule, far too high. The methods' agreement is therefore also counted without it."}, {"for": ["α-cristobalite SiO₂(101) with 4.9 single silanols per nm²", "β-Si₃N₄(0001) with 6.0 NH₂ and 6.0 NH per nm²"], "about": "Plane-wave PAW DFT on slabs in VASP 6.6.1, with no zero-point terms. A learned potential proposed the structures, r²SCAN+rVV10 converged them, and any other method is a single point on those. This sort of step missed our check against measurements. Against 4 measured apparent activation energies, of silanes with silica's OH and of water with Al–CH₃, with zero-point terms added, r²SCAN+rVV10 was off by 0.27 eV on average (31% of their mean size), and too low in 2. On the same structures the error was 0.26 eV (30%) in HSE06-D3(BJ), 0.28 eV (33%) in rev-vdW-DF2, 0.48 eV (56%) in RPBE. Of 5 differences over 0.3 eV between those cases, r²SCAN+rVV10 had the right sign in 3, and was off by 0.45 eV (55%) on average. One reference was measured in supercritical CO₂, and one is our slope through two measured rates. No barrier of a metal precursor, or on a nitride, was checked. As a rough test of energies, one molecule's ligand exchanges in r²SCAN+rVV10 released this share of a whole cycle's measured heat, which includes the film's condensation: 72% for Al₂O₃. These checks, and any counts of repeated searches, are from calculations in our DFT code, another code. On our DFT code's structures for 81 cases, VASP's barriers and energies differed from that code's by a mean 0.016 eV in r²SCAN+rVV10 (1.4% of their mean size), by 0.009 eV or less in HSE06-D3(BJ) and RPBE (under 1%), and by 0.031 eV in rev-vdW-DF2 (3%). In the 38 quickest of 64 cases that were repeated whole, r²SCAN+rVV10's values differed by a median 0.013 eV (1%). But three of those searches ended with another path or site, and had values up to fourfold, or 1.5 eV, apart. RPBE has no dispersion term, so can put a state that dispersion binds, as it does a large adsorbed molecule, far too high. The methods' agreement is therefore also counted without it. A value “on a cluster” is a hybrid's on the slab, corrected to the named method on a cluster that is cut from it, and so isn't independent of that hybrid's."}], "members": [{"member": "hydroxylated α-Al₂O₃(0001), with 15.3 bridging OH per nm²", "note": "Its own record lists a doubt.", "r²SCAN+rVV10": -1.56, "HSE06-D3(BJ)": -1.49, "rev-vdW-DF2": -1.41, "RPBE": -0.58}, {"member": "α-cristobalite SiO₂(101) with 4.9 single silanols per nm²", "r²SCAN+rVV10": -0.69, "CCSD(T) on a cluster": -0.63, "HSE06-D3(BJ)": -0.64, "rev-vdW-DF2": -0.58, "RPBE": -0.1, "ωB97M-V on a cluster": -0.67}, {"member": "β-Si₃N₄(0001) with 6.0 NH₂ and 6.0 NH per nm²", "note": "Its own record lists a doubt.", "r²SCAN+rVV10": -1.48, "CCSD(T) on a cluster": -1.39, "HSE06-D3(BJ)": -1.45, "rev-vdW-DF2": -1.36, "RPBE": -0.79, "ωB97M-V on a cluster": -1.41}], "agreement": {"margin": 0.03, "all methods but RPBE and CCSD(T) on a cluster and ωB97M-V on a cluster": {"on_each_member's_sign": {"agree": 3, "disagree": 0}, "on_each_pair's_order": {"agree": 3, "disagree": 0}}, "all methods": {"on_each_member's_sign": {"agree": 3, "disagree": 0}, "on_each_pair's_order": {"agree": 2, "disagree": 1}}, "HSE06-D3(BJ) against r²SCAN+rVV10": {"on_each_member's_sign": {"agree": 3, "disagree": 0}, "on_each_pair's_order": {"agree": 3, "disagree": 0}, "mean_difference": 0.05, "mean_absolute_difference_as_percent_of_the_mean_size": 4.0, "mean_absolute_difference_in_changes_between_members_as_percent_of_their_mean_size": 4.6}, "rev-vdW-DF2 against r²SCAN+rVV10": {"on_each_member's_sign": {"agree": 3, "disagree": 0}, "on_each_pair's_order": {"agree": 3, "disagree": 0}, "mean_difference": 0.127, "mean_absolute_difference_as_percent_of_the_mean_size": 10.2, "mean_absolute_difference_in_changes_between_members_as_percent_of_their_mean_size": 4.6}, "RPBE against r²SCAN+rVV10": {"on_each_member's_sign": {"agree": 3, "disagree": 0}, "on_each_pair's_order": {"agree": 2, "disagree": 1}, "mean_difference": 0.753, "mean_absolute_difference_as_percent_of_the_mean_size": 60.6, "mean_absolute_difference_in_changes_between_members_as_percent_of_their_mean_size": 44.8}, "CCSD(T) on a cluster against r²SCAN+rVV10": {"on_each_member's_sign": {"agree": 2, "disagree": 0}, "on_each_pair's_order": {"agree": 1, "disagree": 0}, "mean_difference": 0.075, "mean_absolute_difference_as_percent_of_the_mean_size": 6.9, "mean_absolute_difference_in_changes_between_members_as_percent_of_their_mean_size": 3.8}, "ωB97M-V on a cluster against r²SCAN+rVV10": {"on_each_member's_sign": {"agree": 2, "disagree": 0}, "on_each_pair's_order": {"agree": 1, "disagree": 0}, "mean_difference": 0.045, "mean_absolute_difference_as_percent_of_the_mean_size": 4.1, "mean_absolute_difference_in_changes_between_members_as_percent_of_their_mean_size": 6.3}}}, {"quantity": "the reaction energy, in eV", "methods_and_checks": [{"for": ["hydroxylated α-Al₂O₃(0001), with 15.3 bridging OH per nm²"], "about": "Plane-wave PAW DFT on slabs in VASP 6.6.1, with no zero-point terms. A learned potential proposed the structures, r²SCAN+rVV10 converged them, and any other method is a single point on those. This sort of step missed our check against measurements. Against 4 measured apparent activation energies, of silanes with silica's OH and of water with Al–CH₃, with zero-point terms added, r²SCAN+rVV10 was off by 0.27 eV on average (31% of their mean size), and too low in 2. On the same structures the error was 0.26 eV (30%) in HSE06-D3(BJ), 0.28 eV (33%) in rev-vdW-DF2, 0.48 eV (56%) in RPBE. Of 5 differences over 0.3 eV between those cases, r²SCAN+rVV10 had the right sign in 3, and was off by 0.45 eV (55%) on average. One reference was measured in supercritical CO₂, and one is our slope through two measured rates. No barrier of a metal precursor, or on a nitride, was checked. As a rough test of energies, one molecule's ligand exchanges in r²SCAN+rVV10 released this share of a whole cycle's measured heat, which includes the film's condensation: 72% for Al₂O₃. These checks, and any counts of repeated searches, are from calculations in our DFT code, another code. On our DFT code's structures for 81 cases, VASP's barriers and energies differed from that code's by a mean 0.016 eV in r²SCAN+rVV10 (1.4% of their mean size), by 0.009 eV or less in HSE06-D3(BJ) and RPBE (under 1%), and by 0.031 eV in rev-vdW-DF2 (3%). In the 38 quickest of 64 cases that were repeated whole, r²SCAN+rVV10's values differed by a median 0.013 eV (1%). But three of those searches ended with another path or site, and had values up to fourfold, or 1.5 eV, apart. RPBE has no dispersion term, so can put a state that dispersion binds, as it does a large adsorbed molecule, far too high. The methods' agreement is therefore also counted without it."}, {"for": ["α-cristobalite SiO₂(101) with 4.9 single silanols per nm²", "β-Si₃N₄(0001) with 6.0 NH₂ and 6.0 NH per nm²"], "about": "Plane-wave PAW DFT on slabs in VASP 6.6.1, with no zero-point terms. A learned potential proposed the structures, r²SCAN+rVV10 converged them, and any other method is a single point on those. This sort of step missed our check against measurements. Against 4 measured apparent activation energies, of silanes with silica's OH and of water with Al–CH₃, with zero-point terms added, r²SCAN+rVV10 was off by 0.27 eV on average (31% of their mean size), and too low in 2. On the same structures the error was 0.26 eV (30%) in HSE06-D3(BJ), 0.28 eV (33%) in rev-vdW-DF2, 0.48 eV (56%) in RPBE. Of 5 differences over 0.3 eV between those cases, r²SCAN+rVV10 had the right sign in 3, and was off by 0.45 eV (55%) on average. One reference was measured in supercritical CO₂, and one is our slope through two measured rates. No barrier of a metal precursor, or on a nitride, was checked. As a rough test of energies, one molecule's ligand exchanges in r²SCAN+rVV10 released this share of a whole cycle's measured heat, which includes the film's condensation: 72% for Al₂O₃. These checks, and any counts of repeated searches, are from calculations in our DFT code, another code. On our DFT code's structures for 81 cases, VASP's barriers and energies differed from that code's by a mean 0.016 eV in r²SCAN+rVV10 (1.4% of their mean size), by 0.009 eV or less in HSE06-D3(BJ) and RPBE (under 1%), and by 0.031 eV in rev-vdW-DF2 (3%). In the 38 quickest of 64 cases that were repeated whole, r²SCAN+rVV10's values differed by a median 0.013 eV (1%). But three of those searches ended with another path or site, and had values up to fourfold, or 1.5 eV, apart. RPBE has no dispersion term, so can put a state that dispersion binds, as it does a large adsorbed molecule, far too high. The methods' agreement is therefore also counted without it. A value “on a cluster” is a hybrid's on the slab, corrected to the named method on a cluster that is cut from it, and so isn't independent of that hybrid's."}], "members": [{"member": "hydroxylated α-Al₂O₃(0001), with 15.3 bridging OH per nm²", "note": "Its own record lists a doubt.", "r²SCAN+rVV10": -0.17, "HSE06-D3(BJ)": -0.17, "rev-vdW-DF2": -0.15, "RPBE": 0.22}, {"member": "α-cristobalite SiO₂(101) with 4.9 single silanols per nm²", "r²SCAN+rVV10": -0.01, "CCSD(T) on a cluster": -0.04, "HSE06-D3(BJ)": -0.02, "rev-vdW-DF2": 0.01, "RPBE": 0.22, "ωB97M-V on a cluster": -0.04}, {"member": "β-Si₃N₄(0001) with 6.0 NH₂ and 6.0 NH per nm²", "note": "Its own record lists a doubt.", "r²SCAN+rVV10": 0.04, "CCSD(T) on a cluster": 0.02, "HSE06-D3(BJ)": -0.03, "rev-vdW-DF2": 0.0, "RPBE": 0.19, "ωB97M-V on a cluster": 0.02}], "agreement": {"margin": 0.03, "all methods but RPBE and CCSD(T) on a cluster and ωB97M-V on a cluster": {"on_each_member's_sign": {"agree": 1, "disagree": 0, "too_close_to_tell": 2}, "on_each_pair's_order": {"agree": 2, "disagree": 0, "too_close_to_tell": 1}}, "all methods": {"on_each_member's_sign": {"agree": 0, "disagree": 2, "too_close_to_tell": 1}, "on_each_pair's_order": {"agree": 0, "disagree": 0, "too_close_to_tell": 3}}, "HSE06-D3(BJ) against r²SCAN+rVV10": {"on_each_member's_sign": {"agree": 1, "disagree": 0, "too_close_to_tell": 2}, "on_each_pair's_order": {"agree": 2, "disagree": 0, "too_close_to_tell": 1}, "mean_difference": -0.0267, "mean_absolute_difference_as_percent_of_the_mean_size": 36.4, "mean_absolute_difference_in_changes_between_members_as_percent_of_their_mean_size": 33.3}, "rev-vdW-DF2 against r²SCAN+rVV10": {"on_each_member's_sign": {"agree": 1, "disagree": 0, "too_close_to_tell": 2}, "on_each_pair's_order": {"agree": 2, "disagree": 0, "too_close_to_tell": 1}, "mean_difference": 0.0, "mean_absolute_difference_as_percent_of_the_mean_size": 36.4, "mean_absolute_difference_in_changes_between_members_as_percent_of_their_mean_size": 28.6}, "RPBE against r²SCAN+rVV10": {"on_each_member's_sign": {"agree": 1, "disagree": 1, "too_close_to_tell": 1}, "on_each_pair's_order": {"agree": 0, "disagree": 0, "too_close_to_tell": 3}, "mean_difference": 0.257, "mean_absolute_difference_as_percent_of_the_mean_size": 350.0, "mean_absolute_difference_in_changes_between_members_as_percent_of_their_mean_size": 114.3}, "CCSD(T) on a cluster against r²SCAN+rVV10": {"on_each_member's_sign": {"agree": 0, "disagree": 0, "too_close_to_tell": 2}, "on_each_pair's_order": {"agree": 1, "disagree": 0}, "mean_difference": -0.025, "mean_absolute_difference_as_percent_of_the_mean_size": null, "mean_absolute_difference_in_changes_between_members_as_percent_of_their_mean_size": 20.0}, "ωB97M-V on a cluster against r²SCAN+rVV10": {"on_each_member's_sign": {"agree": 0, "disagree": 0, "too_close_to_tell": 2}, "on_each_pair's_order": {"agree": 1, "disagree": 0}, "mean_difference": -0.025, "mean_absolute_difference_as_percent_of_the_mean_size": null, "mean_absolute_difference_in_changes_between_members_as_percent_of_their_mean_size": 20.0}}}]}